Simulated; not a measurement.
{"formula": "Rb3U2NpSe6", "space_group": "C2/m", "property": "orbital make-up of the electronic states", "method": {"name": "r²SCAN+rVV10, with Löwdin's projections of the states", "program": "our DFT code", "known_error": "In our tests on 61 crystals, our DFT code and VASP agreed within 0.05 eV on a centre and 1 point on a share nine times in ten, but another choice of orbitals often changes a share by 10 to 60% of itself, and typically moves a centre by 0.1 eV, or by 0.3 for an early metal's d and 0.7 for a metal's p."}, "notes": ["Our DFT code projects the states on free atoms' orbitals, made orthogonal by Löwdin's method, and our own script averages over energy, so counts and shares are approximate.", "A shell's centre is the mean energy of the middle 80% of its filled states, over all its element's atoms, and its marks are the means around their 10% and 90% points. Its count includes its share of the bonds, so a formally empty shell has one too.", "Energies are from the valence-band top, and states are counted down to −12 eV, or −17 for Rb 4p, U 6d, Np 6d and Se 4p. A shell may have gaps between its marks, so its centre is a mean and needn't be a level. Weight in a distant band can pull a mark far out, and the centre too.", "In reality the 5f states of U and Np are much changed by spin–orbit coupling and by correlation, which are left out, so their figures are only a rough guide.", "The shares of the highest filled and the lowest empty state are means over any states that are degenerate with them. Those within 0.3 eV can differ, since a flatter band nearby can outweigh that state.", "The rest of the states lies in shells that aren't named, such as most elements' outer s, or in no orbital, as between the atoms. Most metals' empty p shells aren't projected on, so their neighbours' counts and shares take in part of that weight.", "The d shells of U and Np are wide enough to take in part of the neighbours' states, so their weight in the filled states can be too high.", "These states are calculated without spin–orbit coupling, which would split Rb 4p and Se 4p.", "The remaining notes are on the crystal's structure and ground state.", "A partly filled 5f shell has several states in r²SCAN, and a calculation can end in one that is up to 0.1 eV per atom above the lowest, with another gap and another ranking of the magnetic orders.", "The ground state's moments on uranium and neptunium are the spins alone, without the orbital moments that spin–orbit coupling brings. The real moments on uranium and neptunium, and their order, may be quite different, or they may vanish.", "r²SCAN puts the filled 5f levels of uranium and neptunium too high and the empty ones too low, so the real gap may be much wider than r²SCAN's.", "The ground state's band edges weren't searched for again with spin–orbit coupling, so its gap with that may be too wide. The ground state's two gaps alone don't show whether spin–orbit coupling has inverted the bands.", "With spin–orbit coupling a gap in r²SCAN+rVV10 is usually too narrow, unless the bands are inverted, so it needn't be nearer the real one than the gap without.", "r²SCAN+rVV10 can choose the wrong magnetic order, or give one to a crystal that really has none."], "structure": {"cell": {"a": 7.5, "b": 12.975, "c": 8.297, "beta": 107.48}, "sites": [["Rb", "2a", 0, 0, 0], ["Rb", "4g", 0, 0.3335, 0], ["U", "4h", 0, 0.1668, 0.5], ["Np", "2d", 0, 0.5, 0.5], ["Se", "4i", 0.2338, 0, 0.7023], ["Se", "8j", 0.2344, 0.3336, 0.7026]], "relaxed_in": "r²SCAN+rVV10", "starting_structure": "a calculated one from the Alexandria database"}, "values": {"filled_shells": {"Rb 4p": {"electrons_per_atom": 6.0, "centre_eV": -12.3, "lower_mark_eV": -12.7, "upper_mark_eV": -12.1}, "U 6d": {"electrons_per_atom": 1.9, "centre_eV": null, "lower_mark_eV": null, "upper_mark_eV": -2.7}, "U 5f": {"electrons_per_atom": 3.2, "centre_eV": -0.33, "lower_mark_eV": -2.1, "upper_mark_eV": -0.1}, "Np 6d": {"electrons_per_atom": 1.9, "centre_eV": null, "lower_mark_eV": null, "upper_mark_eV": -2.3}, "Np 5f": {"electrons_per_atom": 4.2, "centre_eV": -1.07, "lower_mark_eV": -2.3, "upper_mark_eV": -0.9}, "Se 4p": {"electrons_per_atom": 4.7, "centre_eV": -3.35, "lower_mark_eV": -4.4, "upper_mark_eV": -2.6}}, "shares_within_0.3_eV_of_the_valence_band_top_percent": {"U 5f": 89, "Se 4p": 4, "Np 6d": 2, "U 6d": 2, "Np 5f": 2, "the rest": 1}, "shares_within_0.3_eV_of_the_conduction_band_bottom_percent": {"U 6d": 44, "Np 6d": 20, "Se 4p": 8, "Np 5f": 7, "U 5f": 5, "the rest": 17}, "shares_of_the_highest_filled_state_percent": {"U 5f": 85, "Se 4p": 9, "Np 5f": 4, "U 6d": 1, "the rest": 1}, "shares_of_the_lowest_empty_state_percent": {"U 6d": 50, "Np 6d": 23, "Se 4p": 7, "U 5f": 1, "the rest": 19}}, "ground_state": {"method": "r²SCAN+rVV10", "program": "our DFT code", "energy_above_hull_meV_per_atom": 0, "magnetic_order": "antiferromagnetic"}, "notes_on_the_results": {"notes": ["Part of U 6d lies far down, among the s bands, which pull its lower mark down to −13.4 eV, and can pull its centre too, which comes out at −4.71 eV, so neither is given as a value.", "Part of Np 6d lies far down, among the s bands, which pull its lower mark down to −13.3 eV, and can pull its centre too, which comes out at −4.63 eV, so neither is given as a value.", "The highest energy at which Rb 4p holds most of the states is −11.88 eV, and the next band begins 6.85 eV above that."]}, "run_times": {"this_property": ["Our DFT code, r²SCAN+rVV10 single point with density of states (24 atoms, 48 k-points, 280-point k-mesh for the density of states, spin-polarised): 2.1 h on 16 vCPUs (Intel Xeon)."]}}